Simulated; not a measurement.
{"formula": "Tb2FeGa8", "space_group": "P4/mmm", "property": "phonon-limited electrical resistivity", "method": {"name": "An attempt at harmonic phonons and their coupling to the electrons by linear response in r²SCAN, without spin–orbit coupling, and then at the Boltzmann equation, whose result our own script scales to the converged plasma energy", "program": "our DFT code", "known_error": "In our tests it gave 0.35 to 1.6 times the measured resistivities of 37 compounds, and typically 0.85 times, but no crystal in those tests has 4f moments."}, "notes": ["The 4f moments of Tb, which would scatter the carriers too, are left out.", "The remaining notes are on the crystal's structure and ground state.", "Tb is calculated as trivalent, with its 4f electrons held in the core, so their moment and levels are left out. Its PAW file is pslibrary's, regenerated with an added f projector that was set by agreement with VASP.", "r²SCAN puts the magnetic metals Cr, Fe and Co too low in energy beside many of their compounds, so one that has been made can seem unstable, most of all where that element is among its competing phases.", "r²SCAN can give a metal moments that are too large, or that the real one lacks, and can choose the wrong order."], "caution": "Some of these results are doubtful; see the notes after them.", "structure": {"cell": {"a": 4.221, "c": 11.127}, "sites": [["Tb", "2g", 0, 0, 0.3075], ["Fe", "1a", 0, 0, 0], ["Ga", "2e", 0, 0.5, 0.5], ["Ga", "2h", 0.5, 0.5, 0.3059], ["Ga", "4i", 0, 0.5, 0.1169]], "relaxed_in": "r²SCAN", "starting_structure": "a calculated one from the Materials Project"}, "values": {"resistivity_300K_microohm_cm": null}, "ground_state": {"method": "r²SCAN", "program": "our DFT code", "energy_above_hull_meV_per_atom": 20, "magnetic_order_without_4f_moments": "antiferromagnetic"}, "notes_on_the_results": {"notes": ["No value is given. The ground state has moments, which a run in PBEsol didn't keep, and this calculation is of the crystal without them.", "The run's numbers follow all the same. They may be far off.", "Our DFT code relaxed the crystal again in r²SCAN, where its volume is 1.3% smaller. Linear response gave its harmonic phonons and their coupling to the electrons, on a mesh that stands for a supercell 11 Å wide. The electrons' smearing of 0.4 eV, with which the phonons were calculated, can hide a weak charge-density wave. For the sums over the Fermi surface, the phonons and their coupling were interpolated onto a much denser mesh.", "By the Boltzmann equation, phonons give a perfect crystal 22.0 μΩ cm at 300 K, as the inverse of its mean conductivity. It is 17.4 in the plane of a and b, and 46.8 along c.", "Carriers, in r²SCAN: a plasma energy of 4.46 eV, 0.28 states per eV per atom at the Fermi level, and a root mean square speed of 0.69 × 10⁶ m/s. The plasma energy is a root mean square over directions. It is 5.03 in the plane of a and b, and 3.02 along c. The density of states is averaged over much less than 0.1 eV, and a mean over that range differs from it.", "Scattering: λ = 0.36, and λ_tr = 0.38 with each collision counted by how much it turns the current. Half of λ_tr comes from phonons under 12.0 meV. The lifetime, by Drude's formula, is 11.2 fs.", "In μΩ cm, the resistivity is 1207 λ_tr over the square of the plasma energy in eV, times 0.97 for how fully 300 K excites the phonons, and times 0.99 for the rest: the current favours the states that scatter least, and the bands change within kT of the Fermi level. With only the temperature and the phonons' excitation changed, as in Ziman's formula, it rises by 0.353% per K at 300 K, and falls to 4.03 μΩ cm at 77 K, where that formula errs high. Half of the resistivity at 77 K comes from phonons under 11.2 meV.", "The mean free path, weighted by the current, is 8.27 nm. A square wire 8 nm wide along a, the best of three directions at right angles, would have 32.2 μΩ cm, if its walls scatter every electron diffusely. Wires in other directions may differ: in our two tests on cubic metals, they gave up to 7% more in NiAl, and about twice as much in ReO₃.", "By Drude's formula, the resistivity is scaled from the plasma energy on the Fermi surface's mesh to the converged one. The mean free path isn't scaled, and its change with the mesh isn't given. With an eighth of the points on the mesh for the Fermi surface, the resistivity comes out within 1%, and the wire's differs by under 1%. The full mesh's density of states is within 3% of the converged one. The phonons' own mesh wasn't refined. The phonons were calculated directly at none of the wavevectors that would double the primitive cell, so an instability there could be missed."]}, "run_times": {"this_property": ["Our DFT code, r²SCAN single point, 2 runs (11 atoms): 9 s (50 k-points) and 23 s (432 k-points) on 4 vCPUs (Intel Xeon).", "Our DFT code, r²SCAN relaxation (11 atoms, 196 k-points, 6 steps): 10 s on 16 vCPUs (AMD EPYC).", "Our DFT code, r²SCAN DFPT electron–phonon coupling with its ground state, Boltzmann resistivity and Eliashberg equations (11 atoms, 243 k-points, 9-point q-mesh, 4,608-point fine k- and q-mesh): 14 min on 60 vCPUs (AMD EPYC).", "Together these used 14 vCPU-hours."]}}